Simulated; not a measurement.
{"formula": "K2YNb5O15", "space_group": "P4/mbm", "property": "refractive index and optical absorption", "method": {"name": "r²SCAN by independent particles, moved to HSE06's gap, without excitons, local fields, phonons or spin–orbit coupling", "program": "dft", "known_error": "In our tests on 54 crystals with direct gaps over 1.2 eV, it missed the refractive index measured below the gap by 3% on average, while Abbe numbers were about a quarter too high, and absorption near the edge was often only half the measured."}, "notes": ["The onsets share the error of HSE06's gap. In our tests on 25 oxides of early transition metals to which it gave 2 to 4 eV, HSE06 missed the measured gap, mostly an edge of absorption, by 0.4 eV on average, and was usually too wide.", "Coordinates of k are in the reciprocal axes of the conventional cell.", "The remaining notes are on the crystal's structure and ground state.", "The gap in r²SCAN is typically 20 to 30% too narrow, by our tests."], "structure": {"cell": {"a": 12.556, "c": 3.901}, "sites": [["K", "4g", 0.1703, 0.6703, 0], ["Y", "2a", 0, 0, 0], ["Nb", "2c", 0, 0.5, 0.5], ["Nb", "8j", 0.0764, 0.2124, 0.5], ["O", "2d", 0, 0.5, 0], ["O", "4h", 0.283, 0.783, 0.5], ["O", "8i", 0.0774, 0.1871, 0], ["O", "8j", 0.0017, 0.658, 0.5], ["O", "8j", 0.0592, 0.8688, 0.5]], "relaxed_in": "r²SCAN", "starting_structure": "a calculated one from the Materials Cloud three-dimensional crystals database, as copied in the data set Massive Atomic Diversity"}, "values": {"refractive_index_at_long_wavelengths": 2.21, "electronic_permittivity": 4.87, "refractive_index_at_589_nm": 2.29, "refractive_index_at_589_nm_by_polarisation": {"across c": 2.28, "along c": 2.31}, "birefringence_at_long_wavelengths": 0.015, "birefringence_at_589_nm": 0.023, "abbe_number": 19, "onset_of_direct_absorption_at_1_per_μm_eV": 3.98, "onset_above_band_gap_eV": 0.68, "onset_of_direct_absorption_at_10_per_μm_eV": 4.34, "direct_absorption_at_589_nm_per_μm": 0, "efficiency_of_an_ideal_solar_cell_0.5_μm_thick_by_direct_absorption_percent": 0.1}, "ground_state": {"method": "r²SCAN", "program": "dft", "energy_above_hull_meV_per_atom": 33, "magnetic_order": "none"}, "notes_on_the_results": {"notes": ["Every transition is moved up by 0.94 eV, which makes the least direct gap 3.65 eV, as in HSE06. The band gap in HSE06 is 3.30 eV, and without phonons nothing is absorbed between the two.", "The transition across r²SCAN's least direct gap, at a point near k = (0.33, 0.33, 0), is forbidden or nearly so: its Kane energy 2|p|²/m is under 0.01 eV. The first transition at that point whose mean Kane energy is 1 eV or more lies 0.76 eV higher.", "Direct absorption that is under 1 per μm, but can still matter in a thick piece, begins at the least direct gap of 3.65 eV.", "Up to 11 eV, the mean ε₂, smoothed by 0.1 eV, has peaks of 8.6 at 6.0 eV and 4.4 at 9.3 eV.", "The remaining notes are on the crystal's structure and ground state.", "Another structure of this formula, one from the Materials Project in space group Cmmm, lies 17 meV per atom below the crystal."]}, "run_times": {"this_property": ["HSE06 single point with band energies (46 atoms, 20 k-points, bands at 6 k-points): 61 s on 32 vCPUs (Intel Xeon).", "r²SCAN single point with independent-particle optics (46 atoms, 32 k-points, 377 bands, k·p interpolation between the k-points): 7.4 min on 4 vCPUs (Intel Xeon).", "r²SCAN single point with independent-particle optics (46 atoms, 32 k-points, 1 k-point for the optics, 131 empty bands): 1.9 min on 4 vCPUs (Intel Xeon).", "Together these used 70 vCPU-minutes."]}}